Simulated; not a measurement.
{"formula": "BeO", "space_group": "P6_3mc", "property": "a dopant's or impurity's charge states, levels and formation energy", "of": {"defect": "interstitial N"}, "series": ["Guests between the atoms in BeO (P6_3mc)", "N between the atoms in different crystals"], "results": {"r²SCAN": {"method": {"name": "r²SCAN supercell at one k-point, searched from several starting structures in PBEsol, corrected for its size, and set against HSE06's band edges", "program": "VASP 6.6.1 for the supercells and the alignment of the band edges, and our DFT code for the host's permittivities, gap in HSE06 and competing phases, with our own scripts for the search, the relaxations and the size correction", "known_error": "As it's run here, against 10 measured levels of interstitials (all in Si or Ge), this method was 0.08 eV off on average, or 7% of the gap (18% at worst), where guessing mid-gap is 27% off. Any that it didn't find in the gap (2) count as at its edge. That passed our mark. The tests of the method as it's run here weren't blind: the calculation, and our rules for which values count, were refined after results on those cases had been seen, though nothing was fitted to them. Formation energies were checked only for 8 interstitial 3d metals in Si, and were 0.43 eV (16%) from measured ones on average, and mostly too low.", "formation_energies": "They are VASP's, and aren't shifted to our DFT code's, since no repeat in that code gave one. Only one of the host's elements is set by our DFT code's formation energy of the host. VASP's PAW files here are lighter, and on 247 binary compounds such files' formation energies differed from our DFT code's by 2% on average, but by up to 0.6 eV an ion in oxides."}, "values": {"stable_charges": null, "transition_levels": null, "formation_energy_with_fermi_level_at_valence_band_top_eV": null, "formation_energy_with_fermi_level_in_mid_gap_eV": null}}, "HSE06": {"method": {"name": "HSE06 supercell at one k-point, with the atoms relaxed from where r²SCAN left them after a search in PBEsol, and corrected for its size", "program": "Our DFT code, after the semilocal runs in VASP 6.6.1, with our own scripts for the search, the relaxations and the size correction", "known_error": "As it's run here, against 9 measured levels of interstitials (all in Si or Ge), this method was 0.13 eV off on average, or 12% of the gap (28% at worst), where guessing mid-gap is 26% off. Any that it didn't find in the gap (2) count as at its edge. That missed our pass mark, since it lacked over a fifth of the levels. It gave no value for 1 more. The tests of the method as it's run here weren't blind: the calculation, and our rules for which values count, were refined after results on those cases had been seen, though nothing was fitted to them."}, "values": {"stable_charges": null, "transition_levels": null}}, "DD-RSH-CAM": {"method": {"name": "DD-RSH-CAM supercell at one k-point, with the atoms relaxed from where r²SCAN left them after a search in PBEsol, and corrected for its size", "program": "Our DFT code, after the semilocal runs in VASP 6.6.1, with our own scripts for the search, the relaxations and the size correction", "known_error": "As it's run here, against 9 measured levels of interstitials (all in Si or Ge), this method was 0.23 eV off on average, or 20% of the gap (54% at worst), and mostly too high, where guessing mid-gap is 26% off. Any that it didn't find in the gap (2) count as at its edge. That missed our pass mark, since it lacked over a fifth of the levels. It gave no value for 1 more. The tests of the method as it's run here weren't blind: the calculation, and our rules for which values count, were refined after results on those cases had been seen, though nothing was fitted to them."}, "values": {"stable_charges": null, "transition_levels": null}}}, "explaining_quantities": {"about": "These are for the first supercell, and the charges that came out stable, except those whose energy is only an estimate. Each functional relaxes from the last one's structure, and stops once it's predicted to gain under 8 meV more (16 in r²SCAN, after its first step), so distances may be a few hundredths of an Å off its own minimum, or still the last one's. One k-point can split bonds that should be equal, by as much as 6% for a soft centre in a narrow gap, and so a splitting of that size doesn't show a real distortion. A guest's move off its site may be false too. Orbitals are Kohn–Sham ones at the supercell's one k-point, which misses the band edges, and count from that functional's own valence-band top with no correction for the cell's charge, so they aren't transition levels. The nearest atoms needn't all be bonded.", "host_band_edges_on_r²SCAN's_structure_with_the_mean_potentials_aligned": {"r²SCAN": {"valence_band_top_eV": 0.0, "conduction_band_bottom_eV": 8.57}, "HSE06": {"valence_band_top_eV": -0.89, "conduction_band_bottom_eV": 8.67}}, "r²SCAN": {"moments_and_shares": "within VASP's atomic spheres", "by_charge": {"+2": {"is_settled": false, "nearest_atoms_Å": {"O": [1.17, 2.34], "Be": [1.76, 1.77]}, "largest_move_of_a_host_atom_Å": 0.71, "the_cell's_moment_μB": 1, "moment_on_the_guest_μB": 0.32, "highest_filled_orbital": {"eV": 0.08, "percent_on_the_guest": 28}, "lowest_empty_orbital": {"eV": 1.32, "percent_on_the_guest": 49}}, "+1": {"is_settled": false, "no_atom_moved_in_this_functional": true, "nearest_atoms_Å": {"O": [1.25, 2.29], "Be": [1.71, 1.72]}, "largest_move_of_a_host_atom_Å": 0.66, "the_cell's_moment_μB": 2, "moment_on_the_guest_μB": 0.86, "highest_filled_orbital": {"eV": 0.4, "percent_on_the_guest": 44}, "lowest_empty_orbital": {"eV": 2.28, "percent_on_the_guest": 34}}, "0": {"is_settled": false, "nearest_atoms_Å": {"O": [1.34], "Be": [1.59, 1.59, 2.32]}, "largest_move_of_a_host_atom_Å": 0.7, "the_cell's_moment_μB": 1, "moment_on_the_guest_μB": 0.55, "highest_filled_orbital": {"eV": 2.07, "percent_on_the_guest": 30}, "lowest_empty_orbital": {"eV": 4.37, "percent_on_the_guest": 62}}, "-1": {"is_settled": false, "nearest_atoms_Å": {"O": [1.41], "Be": [1.56, 1.56, 1.68]}, "largest_move_of_a_host_atom_Å": 0.76, "the_cell's_moment_μB": 0, "highest_filled_orbital": {"eV": 2.63, "percent_on_the_guest": 49}, "lowest_empty_orbital": {"eV": 9.11, "percent_on_the_guest": 3}}, "-3": {"is_settled": false, "nearest_atoms_Å": {"Be": [1.65, 1.65, 1.65, 1.68, 1.68, 1.68]}, "largest_move_of_a_host_atom_Å": 0.57, "the_cell's_moment_μB": 0, "highest_filled_orbital": {"eV": 3.16, "percent_on_the_guest": 34}, "lowest_empty_orbital": {"eV": 9.26, "percent_on_the_guest": 0}}}}, "HSE06": {"moments_and_shares": "Hirshfeld's and Voronoi's, in our DFT code", "by_charge": {"+2": {"is_settled": false, "nearest_atoms_Å": {"O": [1.13, 2.37], "Be": [1.8, 1.8]}, "largest_move_of_a_host_atom_Å": 0.77, "the_cell's_moment_μB": 1, "moment_on_the_guest_μB": 0.4, "highest_filled_orbital": {"eV": 0.07, "percent_on_the_guest": 29}, "lowest_empty_orbital": {"eV": 2.89, "percent_on_the_guest": 52}}, "+1": {"is_settled": false, "nearest_atoms_Å": {"O": [1.22, 2.3], "Be": [1.73, 1.74]}, "largest_move_of_a_host_atom_Å": 0.65, "the_cell's_moment_μB": 2, "moment_on_the_guest_μB": 1.03, "highest_filled_orbital": {"eV": 0.53, "percent_on_the_guest": 48}, "lowest_empty_orbital": {"eV": 3.88, "percent_on_the_guest": 37}}, "0": {"is_settled": false, "nearest_atoms_Å": {"O": [1.31], "Be": [1.6, 1.6, 2.31]}, "largest_move_of_a_host_atom_Å": 0.7, "the_cell's_moment_μB": 1, "moment_on_the_guest_μB": 0.63, "highest_filled_orbital": {"eV": 2.1, "percent_on_the_guest": 33}, "lowest_empty_orbital": {"eV": 5.68, "percent_on_the_guest": 61}}, "-1": {"is_settled": false, "nearest_atoms_Å": {"O": [1.38], "Be": [1.57, 1.57, 1.67]}, "largest_move_of_a_host_atom_Å": 0.74, "the_cell's_moment_μB": 0, "highest_filled_orbital": {"eV": 2.77, "percent_on_the_guest": 52}, "lowest_empty_orbital": {"eV": 10.14, "percent_on_the_guest": 1}}, "-3": {"is_settled": false, "nearest_atoms_Å": {"Be": [1.65, 1.65, 1.65, 1.68, 1.68, 1.68]}, "largest_move_of_a_host_atom_Å": 0.56, "the_cell's_moment_μB": 0, "highest_filled_orbital": {"eV": 3.2, "percent_on_the_guest": 36}, "lowest_empty_orbital": {"eV": 10.23, "percent_on_the_guest": 0}}}}, "DD-RSH-CAM": {"moments_and_shares": "Hirshfeld's and Voronoi's, in our DFT code", "by_charge": {"+3": {"is_settled": false, "nearest_atoms_Å": {"O": [1.06, 2.2], "Be": [2.05, 2.05]}, "the_cell's_moment_μB": 0, "highest_filled_orbital": {"eV": -0.35, "percent_on_the_guest": 0}, "lowest_empty_orbital": {"eV": 4.8, "percent_on_the_guest": 45}}, "+2": {"is_settled": false, "nearest_atoms_Å": {"O": [1.11, 2.38], "Be": [1.82, 1.83]}, "largest_move_of_a_host_atom_Å": 0.79, "the_cell's_moment_μB": 1, "moment_on_the_guest_μB": 0.41, "highest_filled_orbital": {"eV": -0.11, "percent_on_the_guest": 27}, "lowest_empty_orbital": {"eV": 5.46, "percent_on_the_guest": 54}}, "+1": {"is_settled": false, "nearest_atoms_Å": {"O": [1.21, 2.31], "Be": [1.74, 1.76]}, "largest_move_of_a_host_atom_Å": 0.65, "the_cell's_moment_μB": 2, "moment_on_the_guest_μB": 1.08, "highest_filled_orbital": {"eV": 0.31, "percent_on_the_guest": 46}, "lowest_empty_orbital": {"eV": 6.55, "percent_on_the_guest": 37}}, "0": {"is_settled": false, "nearest_atoms_Å": {"O": [1.31], "Be": [1.59, 1.59, 2.31]}, "largest_move_of_a_host_atom_Å": 0.7, "the_cell's_moment_μB": 1, "moment_on_the_guest_μB": 0.66, "highest_filled_orbital": {"eV": 2.12, "percent_on_the_guest": 34}, "lowest_empty_orbital": {"eV": 8.39, "percent_on_the_guest": 60}}, "-1": {"is_settled": false, "nearest_atoms_Å": {"O": [1.38], "Be": [1.57, 1.57, 1.65]}, "largest_move_of_a_host_atom_Å": 0.75, "the_cell's_moment_μB": 0, "highest_filled_orbital": {"eV": 2.85, "percent_on_the_guest": 53}, "lowest_empty_orbital": {"eV": 12.31, "percent_on_the_guest": 1}}, "-3": {"is_settled": false, "nearest_atoms_Å": {"Be": [1.65, 1.65, 1.65, 1.67, 1.68, 1.68]}, "largest_move_of_a_host_atom_Å": 0.58, "the_cell's_moment_μB": 0, "highest_filled_orbital": {"eV": 3.13, "percent_on_the_guest": 36}, "lowest_empty_orbital": {"eV": 12.39, "percent_on_the_guest": 0}}}}}, "structure": {"host": {"relaxed_in": "r²SCAN", "relaxed_by": "our DFT code", "cell": {"a": 2.691, "c": 4.371}, "sites": [["Be", "2b", "1/3", "2/3", 0], ["O", "2b", "1/3", "2/3", 0.3777]], "starting_structure": "a measured one from the Crystallography Open Database"}, "defect_in_r²SCAN": {"supercell_vectors_Å": [[6.727, 6.991, 0.0], [-2.691, 9.321, 0.0], [4.036, 2.33, 8.741]], "the_16_nearest_atoms_from_the_guest_by_charge_Å": {"+2, not settled": [["O", -0.01, 0.95, -0.68], ["Be", 1.66, -0.48, 0.37], ["Be", -1.67, -0.48, 0.35], ["O", 1.37, -1.87, -0.33], ["O", -1.39, -1.87, -0.33], ["O", -1.38, -0.27, 1.9], ["O", 1.38, -0.28, 1.91], ["Be", 0.0, 0.53, 2.44], ["Be", 0.0, 2.51, 0.33], ["Be", -0.01, -2.63, 0.22], ["Be", 0.0, 0.55, -2.68], ["O", 2.68, 0.49, -0.31], ["O", -2.69, 0.51, -0.31], ["O", 0.0, 2.08, 1.84], ["O", 1.35, -0.26, -2.55], ["O", -1.36, -0.26, -2.55]], "+1, not settled": [["O", 0.0, -1.03, 0.71], ["Be", 0.0, 1.42, 0.95], ["Be", 0.0, -0.38, -1.68], ["O", 0.0, 1.2, -1.94], ["Be", -1.58, -1.44, 1.04], ["Be", 1.57, -1.45, 1.05], ["O", 1.38, 1.94, 0.35], ["O", -1.38, 1.95, 0.35], ["O", -1.35, -1.24, -1.84], ["O", 1.35, -1.24, -1.85], ["Be", 1.36, 1.91, -1.32], ["Be", -1.36, 1.91, -1.32], ["O", -2.66, -0.47, 0.38], ["O", 2.67, -0.5, 0.39], ["O", 0.0, 1.09, 2.52], ["Be", 2.68, -0.47, -1.28]], "0, not settled": [["O", 0.01, 1.06, -0.82], ["Be", 1.5, -0.44, 0.3], ["Be", -1.5, -0.43, 0.29], ["Be", 0.0, 2.32, 0.13], ["Be", 0.0, 0.62, -2.3], ["Be", 0.0, 0.49, 2.34], ["O", -1.41, -0.3, 1.91], ["O", 1.4, -1.92, -0.36], ["O", -1.41, -1.92, -0.36], ["O", 1.41, -0.31, 1.92], ["Be", -0.01, -2.61, 0.17], ["O", 0.0, 2.06, 1.76], ["O", 2.68, 0.48, -0.34], ["O", -2.68, 0.51, -0.35], ["O", -1.35, -0.26, -2.58], ["O", 1.34, -0.26, -2.59]], "-1, not settled": [["O", 0.0, 0.98, -1.02], ["Be", 1.46, -0.54, 0.11], ["Be", -1.47, -0.53, 0.1], ["Be", 0.0, 0.38, 1.63], ["Be", 0.0, 2.18, -0.07], ["O", -1.47, -0.45, 1.75], ["O", 1.46, -0.47, 1.76], ["Be", -0.01, 0.5, -2.43], ["O", 1.41, -2.04, -0.54], ["O", -1.42, -2.03, -0.53], ["O", -0.01, 2.03, 1.61], ["Be", -0.01, -2.69, 0.0], ["O", 2.68, 0.37, -0.51], ["O", -2.69, 0.4, -0.52], ["O", -1.36, -0.38, -2.75], ["O", 1.34, -0.38, -2.75]], "-3, not settled": [["Be", -0.28, -1.42, 0.79], ["Be", 1.36, 0.49, 0.79], ["Be", -1.1, 0.94, 0.79], ["Be", -1.15, -0.65, -1.04], ["Be", 0.0, 1.32, -1.04], ["Be", 1.14, -0.67, -1.04], ["O", -0.15, 2.09, 0.33], ["O", 1.89, -0.91, 0.33], ["O", -1.76, -1.15, 0.34], ["O", -0.01, -1.59, -1.92], ["O", 1.38, 0.8, -1.91], ["O", -1.39, 0.8, -1.91], ["O", -0.04, -1.54, 2.48], ["O", 1.34, 0.75, 2.49], ["O", -1.33, 0.8, 2.48], ["O", -0.05, -3.04, 0.31]]}}}, "notes": {"on all the methods": ["Charges from +3 to −3 were calculated, in a supercell of 104 atoms whose images lie 9.7 Å apart. There, at one mean-value k-point, away from Γ, VASP relaxed 25 defect structures with PBEsol, and then, with r²SCAN, the best at each charge that the defect held. A relaxation stops, often at its first step in the second functional, once it is predicted to gain under 4 meV more in the first or 8 meV in the second (16 after its first step), and that gain is counted. One that runs out of steps may have up to 50 meV left. The size correction (after Kumagai and Oba) uses a static permittivity of 6.7 to 7.5 by axis.", "Only its likeliest places were calculated, so a lower one may have been missed.", "A guest that takes a host atom's site, and leaves that atom between the others, can count as this defect too, but the search often misses such forms. The values aren't compared with those of the two as separate defects, which may cost less.", "Only the nearest neighbours are listed, so longer bonds may be left out.", "Every value leaves out spin–orbit coupling, which in r²SCAN hardly changes the host's gap.", "The host was relaxed with its symmetry kept. On a coarser k-mesh that both codes took, VASP's gap with the supercell's PAW files differs from our DFT code's in HSE06 by +0.000 eV (+0.0%), and in DD-RSH-CAM by −0.006 eV (−0.1%).", "DD-RSH-CAM's share of exact exchange comes from the electronic permittivity in r²SCAN, and wasn't made self-consistent. Fitted to the screening in the random-phase approximation on r²SCAN's bands, its inverse range is 1.55 Å⁻¹.", "The search can miss a lower structure. In the quickest 59 settled defects of a random sample, twelve further random starting structures at each charge that they held lowered the least energy at some Fermi level by over 0.1 eV in 8, in r²SCAN's first supercell, and by up to 1.3 eV (26% of that gap). This record's search had no such random structures.", "To scale any error here, 0.1 eV is 1% of this crystal's gap in HSE06. The tests and other runs of ours that the methods' notes cite mostly used earlier builds of the programs."], "on r²SCAN": ["The band edges are HSE06's, by our DFT code, 9.6 eV apart, with the top placed by VASP. Aligned by the mean electrostatic potential, HSE06's valence-band top lies 0.89 eV below r²SCAN's, and its conduction-band bottom 0.10 eV above r²SCAN's, whose gap is 8.57 eV with the supercell's settings. Unless it is said below, a deep level stays put while those edges move, so its depth changes by that edge's shift.", "The defect's levels aren't settled, since at a charge of +2 a run didn't finish or didn't settle.", "The study goes on without counting those runs of the defect, so none of the numbers below is settled. It takes more than one electron at once (negative U), and there the charge −2 lies 1.18 eV higher.", "At a charge of −3, it has 6 Be at 1.65 to 1.68 Å. At a charge of −1, it has 1 O at 1.41 Å and 3 Be at 1.56 to 1.68 Å, and one O atom has moved 0.8 Å away from it. At a charge of 0, with one unpaired electron and 65% of the atoms' spin on one N, it has 1 O at 1.34 Å and 2 Be at 1.59 Å, and one O atom has moved 0.7 Å away from it. At a charge of +1, with two unpaired electrons and 79% of the atoms' spin on one N and one O, it has 1 O at 1.25 Å. At a charge of +2, with one unpaired electron and 75% of the atoms' spin on one N and one O, it has 1 O at 1.17 Å, and one Be atom has moved 0.7 Å away from it.", "Formation energy, not settled: 8.01 eV with the Fermi level in mid-gap (4.43 eV at the valence-band top and −0.47 eV at the conduction-band bottom), under the conditions of growth that favour the defect most, with a chemical potential, counted from the element at 0 K, of −1.03 eV for N, in equilibrium with N₂ gas at 1000 K and 1 bar. Where the energy is below zero, the defect would form until it had moved the Fermi level.", "At a charge of 0 the defect can capture an electron from the conduction-band bottom, which frees 4.89 eV. Its luminescence isn't settled, since its levels aren't, so these numbers are only for information. The atoms then move, by 2.0 amu^½ Å in mass-weighted distance, and give 1.89 eV to phonons, so the emission peaks at 3.00 eV. Of that relaxation, 0.47 eV is the correction for the cell's size, mostly for the ions' polarisation beyond it. The motion and its forces are only those within the cell. By the forces that set off that motion, the phonons' mean energy is 102 meV, and so the Huang–Rhys factor is 18. That makes the band 1.04 eV wide at half its height in the cold, and 1.06 eV at 300 K. The two states' parabolas cross 1.2 eV up, which is the classical barrier to capture without light. Any error in HSE06's gap passes into these energies.", "At a charge of +2 at least one starting structure didn't settle, or moved atoms too far out for this cell, and is left out.", "The chemical potentials rest on energies at 0 K in r²SCAN, by our DFT code, of the elements, the host and any competing phases, each relaxed within its symmetry and searched for lower magnetic states in small cells. Those phases were picked from lists of known and predicted crystals by earlier calculations and learned potentials' estimates, so one may have been missed. Unmeasured cells that seem to be only the host with a little of the guest weren't counted."], "on HSE06": ["The defect's levels aren't settled, since at a charge of +2 a run didn't finish or didn't settle. The study goes on without counting those runs of the defect, so none of the numbers below is settled.", "Our DFT code then relaxed the perfect cell and seven of the defect's structures in HSE06, on the same lattice. The perfect cell's atoms hardly moved. The valence-band top and the gap of 9.56 eV are HSE06's by our DFT code for the crystal's own cell, whose atoms were relaxed likewise, but on a k-mesh and with its symmetry kept. That hardly changed the gap.", "At each structure's end our DFT code searched for a lower electronic state, with the net spin free. The atoms were held in that search, so it can miss a state that is lower only once they have moved. For the states that count it found none more than 0.03 eV lower.", "It takes more than one electron at once (negative U), and there the charge −2 lies 1.41 eV higher.", "At a charge of −3, it has 6 Be at 1.65 to 1.68 Å. At a charge of −1, it has 1 O at 1.38 Å and 3 Be at 1.57 to 1.67 Å, and one O atom has moved 0.7 Å away from it. At a charge of 0, with one unpaired electron and 63% of the atoms' spin on one N, it has 1 O at 1.31 Å and 2 Be at 1.60 Å. At a charge of +1, with two unpaired electrons and 78% of the atoms' spin on one N and one O, it has 1 O at 1.22 Å. At a charge of +2, with one unpaired electron and 78% of the atoms' spin on one N and one O, it has 1 O at 1.13 Å, and one Be atom has moved 0.8 Å away from it.", "The defect's own relaxation in HSE06 gained 0.17 eV at +3, 0.11 eV at +2, 0.05 eV at +1, 0.02 eV at 0, 0.02 eV at −1, 0.01 eV at −2 and 0.01 eV at −3.", "At a charge of 0 the defect can capture an electron from the conduction-band bottom, which frees 5.05 eV. Its luminescence isn't settled, since its levels aren't, so these numbers are only for information. The atoms then move, by 2.0 amu^½ Å in mass-weighted distance, and give 1.95 eV to phonons, so the emission peaks at 3.11 eV. Of that relaxation, 0.46 eV is the correction for the cell's size, mostly for the ions' polarisation beyond it. The motion and its forces are only those within the cell. By the forces that set off that motion, the phonons' mean energy is 105 meV, and so the Huang–Rhys factor is 18. That makes the band 1.07 eV wide at half its height in the cold, and 1.08 eV at 300 K. The two states' parabolas cross 1.2 eV up, which is the classical barrier to capture without light. Any error in HSE06's gap passes into these energies.", "At a charge of +2 at least one starting structure didn't settle, or moved atoms too far out for this cell, and is left out."], "on DD-RSH-CAM": ["The defect's levels aren't settled, since at a charge of +2 a run didn't finish or didn't settle. The study goes on without counting those runs of the defect, so none of the numbers below is settled.", "Our DFT code then relaxed the perfect cell and seven of the defect's structures in DD-RSH-CAM, on the same lattice. The perfect cell's atoms hardly moved. The valence-band top and the gap of 11.66 eV are DD-RSH-CAM's by our DFT code for the crystal's own cell, whose atoms were relaxed likewise, but on a k-mesh and with its symmetry kept. That narrowed the gap by 0.01 eV. DD-RSH-CAM's share of exact exchange falls from 100% at short range to 34% at long range, which is the inverse of the crystal's electronic permittivity, and is half way between at 0.3 Å.", "At each structure's end our DFT code searched for a lower electronic state, with the net spin free. The atoms were held in that search, so it can miss a state that is lower only once they have moved. For the states that count it found none more than 0.03 eV lower.", "It takes more than one electron at once (negative U), and there the charge −2 lies 1.58 eV higher.", "That puts (+2/+1) 8.59 eV, (+1/0) 6.85 eV, (0/−1) 4.89 eV and (−1/−3) 1.85 eV below HSE06's conduction-band bottom.", "At a charge of −3, it has 6 Be at 1.65 to 1.68 Å. At a charge of −1, it has 1 O at 1.38 Å and 3 Be at 1.57 to 1.65 Å, and one O atom has moved 0.7 Å away from it. At a charge of 0, with one unpaired electron and 66% of the atoms' spin on one N, it has 1 O at 1.31 Å and 2 Be at 1.59 Å, and one O atom has moved 0.7 Å away from it. At a charge of +1, with two unpaired electrons and 82% of the atoms' spin on one N and one O, it has 1 O at 1.21 Å. At a charge of +2, with one unpaired electron and 81% of the atoms' spin on one N and one O, it has 1 O at 1.11 Å, and one Be atom has moved 0.8 Å away from it.", "The defect's own relaxation in DD-RSH-CAM gained 0.47 eV at +3, 0.28 eV at +2, 0.11 eV at +1, 0.03 eV at 0, 0.05 eV at −1, 0.04 eV at −2 and 0.05 eV at −3.", "At a charge of −1 the defect can capture a hole from the valence-band top, which frees 6.02 eV. Its luminescence isn't settled, since its levels aren't, so these numbers are only for information. The atoms then move, by 2.1 amu^½ Å in mass-weighted distance, and give 2.38 eV to phonons, so the emission peaks at 3.65 eV. Of that relaxation, 0.45 eV is the correction for the cell's size, mostly for the ions' polarisation beyond it. The motion and its forces are only those within the cell. By the forces that set off that motion, the phonons' mean energy is 107 meV, and so the Huang–Rhys factor is 22. That makes the band 1.19 eV wide at half its height in the cold, and 1.21 eV at 300 K. The two states' parabolas cross 1.4 eV up, which is the classical barrier to capture without light. Any error in DD-RSH-CAM's gap passes into these energies.", "At a charge of +2 at least one starting structure didn't settle, or moved atoms too far out for this cell, and is left out. The search stops at a charge of +3, though the defect may have more electrons to lose. So a level may be missing where the Fermi level is low."]}, "run_times": ["HSE06 single point, with a search for lower states, in our DFT code, 2 runs (104 to 105 atoms): 123 to 269 s each on 8 vCPUs (AMD EPYC, Intel Xeon).", "HSE06 relaxation, with a search for lower states, in our DFT code, 8 runs (104 to 105 atoms): 90 to 1,458 s each on 8 vCPUs (AMD EPYC, Intel Xeon).", "HSE06 band edges of the host in our DFT code, 2 runs (4 atoms): 5 to 6 s each on 16 vCPUs (AMD EPYC).", "HSE06 relaxation of the host's own cell in our DFT code (4 atoms): 7 s on 8 vCPUs (AMD EPYC).", "DD-RSH-CAM single point, with a search for lower states, in our DFT code, 2 runs (104 to 105 atoms): 230 to 1,024 s each on 8 vCPUs (AMD EPYC, Intel Xeon).", "DD-RSH-CAM relaxation, with a search for lower states, in our DFT code, 8 runs (104 to 105 atoms): 180 to 2,162 s each on 8 vCPUs (Intel Xeon).", "DD-RSH-CAM band edges of the host in our DFT code (4 atoms): 6 s on 16 vCPUs (AMD EPYC).", "DD-RSH-CAM relaxation of the host's own cell in our DFT code (4 atoms): 14 s on 8 vCPUs (AMD EPYC).", "DD-RSH-CAM band edges of the host in our DFT code (4 atoms): 28 s on 8 vCPUs (Intel Xeon)."]}